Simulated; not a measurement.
{"formula": "RbScS2", "space_group": "R-3m", "property": "Seebeck coefficient against doping and temperature", "of": {"carriers": "electrons"}, "method": {"name": "Boltzmann equation at a constant relaxation time, on HSE06's bands with spin–orbit coupling, as our own script fitted them to its levels and r²SCAN's", "program": "The DFT code and BoltzTraP2 26.3.1", "known_error": "In our only tests with gaps over 1 eV in r²SCAN, on three oxides and TiCoSb, whose gaps reach 2.2 eV, it fell short of all 14 measured coefficients, typically by a third."}, "notes": ["BoltzTraP2 interpolated the bands from 257 k-points that symmetry leaves distinct, and misses further points near the edges by about 1 meV.", "Each mass is that of one parabolic band with as many electrons and the same conductivity or Seebeck coefficient.", "The values without an axis are for grains of all orientations side by side.", "While one sign of carrier conducts, the coefficient depends on how the relaxation time changes with energy, and not on its length. The second set of values has scattering in proportion to the density of states, which in doped crystals missed measurements by more, nearly always falling short, and sometimes had the wrong sign.", "The highest power factor is sought among the dopings of 10¹⁷ to 10²¹ per cm³ that give the coefficient the carriers' own sign, and leave the Fermi level within 0.5 eV of the gap.", "Doping only moves the Fermi level in the static crystal's bands, which is crude at 10²¹ per cm³. Phonon drag and polarons are left out, and whether the crystal can be so doped or so heated isn't calculated.", "The remaining notes are on the crystal's structure and ground state.", "The gap in r²SCAN is typically 20 to 30% too narrow, by our tests."], "structure": {"cell": {"a": 3.85, "c": 22.754}, "sites": [["Rb", "3a", 0, 0, 0], ["Sc", "3b", 0, 0, 0.5], ["S", "6c", 0, 0, 0.2278]], "relaxed_in": "r²SCAN", "starting_structure": "a measured one from the Crystallography Open Database"}, "values": {"net_doping_per_cm3": [1e+18, 1e+19, 1e+20, 1e+21], "seebeck_coefficient_microvolt_per_K": {"300 K": [-554, -357, -172, -50], "600 K": [-647, -449, -256, -97], "900 K": [-702, -504, -309, -134]}, "seebeck_coefficient_with_scattering_by_density_of_states_microvolt_per_K": {"300 K": [-502, -306, -129, -24], "600 K": [-592, -395, -204, -52], "900 K": [-644, -446, -251, -82]}, "seebeck_coefficient_by_axis_microvolt_per_K": {"a": {"300 K": [-555, -358, -173, -52], "600 K": [-650, -452, -259, -102], "900 K": [-708, -510, -315, -142]}, "c": {"300 K": [-550, -353, -168, -43], "600 K": [-637, -439, -245, -77], "900 K": [-682, -483, -287, -102]}}, "conductivity_over_relaxation_time_1e18_per_ohm_m_s": {"300 K": [0.044, 0.44, 4.3, 38], "600 K": [0.042, 0.42, 4.1, 37], "900 K": [0.039, 0.39, 3.9, 35]}, "conductivity_over_relaxation_time_by_axis_1e18_per_ohm_m_s": {"a": {"300 K": [0.049, 0.49, 4.9, 45], "600 K": [0.047, 0.47, 4.7, 44], "900 K": [0.045, 0.45, 4.5, 42]}, "c": {"300 K": [0.034, 0.34, 3.3, 26], "600 K": [0.03, 0.3, 3.0, 24], "900 K": [0.027, 0.26, 2.6, 21]}}, "fermi_level_above_the_conduction_band_bottom_eV": {"300 K": [-0.1, -0.04, 0.03, 0.21], "600 K": [-0.26, -0.14, -0.01, 0.19], "900 K": [-0.44, -0.26, -0.08, 0.17]}, "conductivity_mass_in_electron_masses": {"300 K": [0.64, 0.64, 0.65, 0.73], "600 K": [0.68, 0.68, 0.69, 0.76], "900 K": [0.72, 0.72, 0.73, 0.8]}, "seebeck_mass_in_electron_masses": {"300 K": [1.6, 1.6, 1.6, 1.7], "600 K": [1.6, 1.6, 1.6, 1.7], "900 K": [1.7, 1.7, 1.7, 1.7]}, "highest_power_factor_over_relaxation_time_1e10_W_per_m_K2_s": {"300 K": 13, "600 K": 36, "900 K": 64}, "doping_at_that_power_factor_per_cm3": {"300 K": 2e+20, "600 K": 5e+20, "900 K": 9e+20}, "seebeck_coefficient_at_that_power_factor_microvolt_per_K": {"300 K": -130, "600 K": -136, "900 K": -142}, "gap_of_these_bands_eV": 2.76}, "ground_state": {"method": "r²SCAN", "program": "dft", "energy_above_hull_meV_per_atom": 0, "magnetic_order": "none"}, "notes_on_the_results": {"notes": ["The bands are r²SCAN's, corrected by a fit to HSE06's own levels at 58 k-points. Near the edges the fit misses a point that is left out of it by about 1 meV, on average.", "The bands have a gap of 2.76 eV, against a gap of 2.10 eV in r²SCAN with spin–orbit coupling.", "Within 0.3 eV of their bottom, the conduction bands have minima at the zone-boundary point k = (0, 0.5, 1) (3 valleys). Here k is in the reciprocal axes of the conventional cell. Valleys with a barrier of under 15 meV between them count as one."]}, "run_times": {"this_property": ["r²SCAN+SOC single point with band energies, 3 runs (4 atoms, 100 k-points): from 6 s (bands at 9 k-points) to 12 s (bands at 50 k-points) on 4 vCPUs, summing to 25 s.", "r²SCAN+SOC single point with band energies, 2 runs (4 atoms, 100 k-points): 6 s (bands at 141 k-points) and 6 s (bands at 97 k-points) on 16 vCPUs.", "Gaussian-process model of a hybrid's correction to the bands, 3 runs: 1 s each on 4 vCPUs (AMD EPYC), summing to 3 s.", "HSE06+SOC single point with band energies, 2 runs (4 atoms, 50 k-points, light settings): 24 s (bands at 20 k-points) and 28 s (bands at 28 k-points) on 16 vCPUs (AMD EPYC).", "BoltzTraP2, band interpolation and Boltzmann transport (4 atoms, 6 bands, 257 irreducible k-points): 5 s on 4 vCPUs (AMD EPYC).", "BoltzTraP2, band interpolation and search for valleys (4 atoms, 6 bands, 257 irreducible k-points): 3 s on 4 vCPUs (AMD EPYC).", "Together these used 19 vCPU-minutes."]}}